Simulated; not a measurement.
{"formula": "CsBr", "space_group": "Pm-3m", "property": "the elastic constants, and the bulk, shear and Young's moduli", "method": {"name": "small strains, starting from the crystal as relaxed in LDA", "program": "our DFT code", "run_in": "LDA", "as_run": ["Our DFT code strained the relaxed crystal, in LDA."], "in_general": "The cell is strained slightly along each independent direction, its atoms are relaxed, and the elastic constants are read from the stresses, in the ground state's own method and magnetic order. The moduli are Hill's means for a dense polycrystal at 0 K. They say how a perfect crystal gives at first, and nothing of when it yields or breaks. Our DFT code, VASP or ABINIT gives the forces and stresses, and our own scripts fit the constants to them. Outside our DFT code they also relax the atoms, and they correct VASP's stress for its cutoff."}, "notes": ["Our DFT code strained the relaxed crystal, in LDA."], "values": {"bulk_modulus_in_GPa": 21, "shear_modulus_in_GPa": 12, "Young's_modulus_in_GPa": 31}, "structure": {"cell": {"a": 4.14}, "sites": [["Cs", "1a", 0, 0, 0], ["Br", "1b", 0.5, 0.5, 0.5]], "relaxed_in": "LDA", "starting_structure": "a measured one from the Crystallography Open Database"}, "notes_on_the_results": {"notes": ["Elastic constants in GPa (atoms relaxed under strains of about 1%): C₁₁ = 36.8, C₁₂ = 13.4, C₄₄ = 12.5.", "A polycrystal, by Hill's mean: bulk modulus 21.2 GPa, shear modulus 12.2 GPa, Young's modulus 30.7 GPa, Poisson's ratio 0.26."]}, "run_times": {"this_calculation": ["Our DFT code, LDA relaxation in a fixed cell for the elastic constants, 2 runs (2 atoms, 256 k-points, 1 step): 1 s each on 4 vCPUs (Intel Xeon)."]}}